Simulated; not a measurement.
{"formula": "CaAgP3O9", "space_group": "P-1", "property": "Seebeck coefficient against doping and temperature", "of": {"carriers": "electrons"}, "method": {"name": "Boltzmann equation at a constant relaxation time, on r²SCAN's bands with spin–orbit coupling", "program": "The DFT code and BoltzTraP2 26.3.1", "known_error": "In our only tests with gaps over 1 eV in r²SCAN, on three oxides and TiCoSb, whose gaps reach 2.2 eV, it fell short of all 14 measured coefficients, typically by a third."}, "notes": ["BoltzTraP2 interpolated the bands from 122 k-points that symmetry leaves distinct, and misses further points near the edges by about 1 meV.", "Each mass is that of one parabolic band with as many electrons and the same conductivity or Seebeck coefficient.", "The values without an axis are for grains of all orientations side by side. In so low a symmetry the axes are the conductivity's principal ones, which are found anew at each doping and temperature.", "While one sign of carrier conducts, the coefficient depends on how the relaxation time changes with energy, and not on its length. The second set of values has scattering in proportion to the density of states, which in doped crystals missed measurements by more, nearly always falling short, and sometimes had the wrong sign.", "The highest power factor is sought among the dopings of 10¹⁷ to 10²¹ per cm³ that give the coefficient the carriers' own sign, and leave the Fermi level within 0.5 eV of the gap.", "Doping only moves the Fermi level in the static crystal's bands, which is crude at 10²¹ per cm³. Phonon drag and polarons are left out, and whether the crystal can be so doped or so heated isn't calculated.", "The remaining notes are on the crystal's structure and ground state.", "r²SCAN puts Cu's and Ag's filled d levels too high, so such a compound's gap is typically 0.8 to 1.5 eV too narrow, and can close."], "values": {"net_doping_per_cm3": [1e+18, 1e+19, 1e+20, 1e+21], "seebeck_coefficient_microvolt_per_K": {"300 K": [-431, -238, -83, -18], "600 K": [-522, -325, -146, -34], "900 K": [-575, -378, -190, -48]}, "seebeck_coefficient_with_scattering_by_density_of_states_microvolt_per_K": {"300 K": [-380, -192, -53, 4], "600 K": [-469, -274, -101, 5], "900 K": [-520, -323, -138, 1]}, "seebeck_coefficient_by_axis_microvolt_per_K": {"best conducting": {"300 K": [-431, -238, -84, -20], "600 K": [-523, -326, -147, -36], "900 K": [-577, -380, -192, -51]}, "second": {"300 K": [-431, -239, -84, -22], "600 K": [-523, -327, -148, -42], "900 K": [-578, -381, -194, -58]}, "third": {"300 K": [-429, -237, -81, -11], "600 K": [-518, -322, -142, -20], "900 K": [-569, -372, -183, -30]}}, "conductivity_over_relaxation_time_1e18_per_ohm_m_s": {"300 K": [0.045, 0.44, 4.2, 30], "600 K": [0.042, 0.42, 4.0, 28], "900 K": [0.04, 0.4, 3.8, 27]}, "conductivity_over_relaxation_time_by_axis_1e18_per_ohm_m_s": {"best conducting": {"300 K": [0.048, 0.48, 4.5, 34], "600 K": [0.046, 0.46, 4.4, 32], "900 K": [0.043, 0.43, 4.2, 30]}, "second": {"300 K": [0.044, 0.44, 4.2, 32], "600 K": [0.042, 0.42, 4.1, 31], "900 K": [0.04, 0.4, 3.9, 30]}, "third": {"300 K": [0.042, 0.41, 3.9, 23], "600 K": [0.039, 0.39, 3.7, 22], "900 K": [0.036, 0.36, 3.4, 20]}}, "fermi_level_above_the_conduction_band_bottom_eV": {"300 K": [-0.06, 0.0, 0.12, 0.48], "600 K": [-0.19, -0.06, 0.1, 0.48], "900 K": [-0.33, -0.15, 0.06, 0.46]}, "conductivity_mass_in_electron_masses": {"300 K": [0.63, 0.64, 0.67, 0.95], "600 K": [0.67, 0.67, 0.7, 0.99], "900 K": [0.71, 0.71, 0.74, 1.1]}, "seebeck_mass_in_electron_masses": {"300 K": [0.61, 0.61, 0.62, 0.6], "600 K": [0.62, 0.62, 0.63, 0.57], "900 K": [0.63, 0.63, 0.63, 0.54]}, "highest_power_factor_over_relaxation_time_1e10_W_per_m_K2_s": {"300 K": 3.2, "600 K": 8.6, "900 K": 15}, "doping_at_that_power_factor_per_cm3": {"300 K": 4e+19, "600 K": 1e+20, "900 K": 2e+20}, "seebeck_coefficient_at_that_power_factor_microvolt_per_K": {"300 K": -136, "600 K": -141, "900 K": -148}, "gap_of_these_bands_eV": 3.61}, "structure": {"cell": {"a": 6.735, "b": 6.982, "c": 7.732, "alpha": 83.08, "beta": 82.16, "gamma": 83.71}, "sites": [["Ag", "2i", 0.0173, 0.1045, 0.1628], ["Ca", "2i", 0.4929, 0.7713, 0.8655], ["P", "2i", 0.1218, 0.609, 0.2227], ["P", "2i", 0.3223, 0.8277, 0.4448], ["P", "2i", 0.3274, 0.2972, 0.7802], ["O", "2i", 0.1155, 0.3632, 0.7173], ["O", "2i", 0.1776, 0.7566, 0.0712], ["O", "2i", 0.182, 0.4005, 0.2074], ["O", "2i", 0.1953, 0.6648, 0.3975], ["O", "2i", 0.2834, 0.8336, 0.6383], ["O", "2i", 0.2944, 0.009, 0.3242], ["O", "2i", 0.3273, 0.1113, 0.9011], ["O", "2i", 0.4125, 0.4539, 0.8528], ["O", "2i", 0.4483, 0.2641, 0.5917]], "relaxed_in": "r²SCAN", "starting_structure": "a guess, made by putting other elements into another crystal's structure, and relaxing or resizing it with learned potentials"}, "ground_state": {"method": "r²SCAN", "program": "dft", "energy_above_hull_meV_per_atom": 0, "magnetic_order": "none"}, "notes_on_the_results": {"notes": ["The bands have a gap of 3.61 eV, against a gap of 3.67 eV without spin–orbit coupling.", "Within 0.3 eV of their bottom, the conduction bands have minima at Γ (one valley)."]}, "run_times": {"this_property": ["r²SCAN+SOC single point with band energies, 3 runs (28 atoms, 36 k-points): from 30 s (bands at 7 k-points) to 2.6 min (bands at 93 k-points) on 16 vCPUs (Intel Xeon), summing to 4.0 min.", "BoltzTraP2, band interpolation and Boltzmann transport (28 atoms, 9 bands, 122 irreducible k-points): 4 s on 4 vCPUs (AMD EPYC).", "BoltzTraP2, band interpolation and search for valleys (28 atoms, 9 bands, 122 irreducible k-points): 3 s on 4 vCPUs (AMD EPYC).", "Together these used 64 vCPU-minutes."]}}